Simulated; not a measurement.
{"formula": "Pb4ZrTi3O12", "space_group": "I4mm", "property": "band gap", "method": {"name": "HSE06, without phonons or spin–orbit coupling, but for the values that name the coupling", "program": "dft", "known_error": "In our tests on 25 oxides of early transition metals to which it gave 2 to 4 eV, HSE06 missed the measured gap, mostly an edge of absorption, by 0.4 eV on average, and was usually too wide."}, "notes": ["Whether the gap is direct is left open, since the calculated cell is nearly 4 copies of a smaller one, whose bands it folds together.", "The change that spin–orbit coupling makes to the gap is from HSE06 made self-consistent with it."], "values": {"band_gap_eV": 3.33, "gap_type": null, "least_direct_gap_eV": null, "band_gap_with_spin_orbit_eV": 3.24}, "structure": {"cell": {"a": 7.869, "c": 8.669}, "sites": [["Pb", "8c", 0.241, 0.241, 0], ["Zr", "2a", 0, 0, 0.2853], ["Ti", "2a", 0, 0, 0.7703], ["Ti", "4b", 0, 0.5, 0.2744], ["O", "2a", 0, 0, 0.0594], ["O", "2a", 0, 0, 0.5675], ["O", "4b", 0, 0.5, 0.0734], ["O", "8d", 0.2482, 0, 0.8185], ["O", "8d", 0.2601, 0, 0.3261]], "relaxed_in": "r²SCAN", "starting_structure": "an ordered model of a disordered alloy, made by putting other elements into a structure from the Materials Project or the Crystallography Open Database and relaxing it with the learned potential PET-OMat"}, "ground_state": {"method": "r²SCAN", "program": "dft", "energy_above_hull_meV_per_atom": 17, "band_gap_eV": 2.42, "band_gap_with_spin_orbit_eV": 2.4, "magnetic_order": "none"}, "run_times": {"this_property": ["HSE06 single point, 2 runs (20 atoms): 11 s (16 k-points) and 22 s (32 k-points) on 16 vCPUs (AMD EPYC).", "HSE06+SOC single point (20 atoms, 16 k-points): 72 s on 16 vCPUs (AMD EPYC).", "Together these used 28 vCPU-minutes."]}}